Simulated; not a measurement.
{"formula": "YInS2", "space_group": "R3m", "property": "relaxed structure and formation energy", "method": {"name": "r²SCAN+rVV10", "program": "dft", "known_error": "On compounds with a large volume per atom in our tests, it missed measured formation enthalpies by 0.06 eV per atom and volumes by 1.7% on average. Its competing phases and elements may have used any of our builds. Put on one zero, their energies agreed within 0.13 meV per atom in nine of ten, but about one magnetic run in fifty ended in another state."}, "notes": ["A learned potential took the relaxation's first steps, and DFT finished it. No distortion of lower symmetry was looked for, except any that an order of spins or orbitals brings, so the crystal may be unstable against one.", "The hull is built from a list of measured and predicted phases of these elements, in the same method. Most of those were relaxed by a learned potential and then loosely by DFT, which in a few left the potential's cell as it was.", "In our tests the cohesive energies of 22 transition metals missed by 0.4 eV per atom on average, and a compound carries its elements' errors in proportion.", "A label such as S1 counts that element's sites, in the structure's order.", "The formation energy is relative to hcp Y (ferromagnetic in r²SCAN+rVV10, unlike the real metal; the moments lower that metal by about 40 meV per Y atom), fcc In and orthorhombic S₈."], "caution": "Some of these results are doubtful; see the notes after them.", "values": {"formation_energy_eV_per_atom": -1.61, "energy_above_hull_meV_per_atom": 84, "cohesive_energy_eV_per_atom": 4.9, "band_gap_eV": 1.1, "gap_is_direct": false, "least_direct_gap_eV": 2.1, "density_g_per_cm3": 4.37, "volume_Å3_per_atom": 25.46, "magnetic_order": "none", "dimensions_of_bonding": 3, "is_polar": true, "nearest_neighbours_Å": {"Y–S": 2.72, "In–S": 3.11}, "neighbours": {"Y": "6 S (3 at 2.72 and 3 at 2.76 Å) [YS₆ octahedron]", "In": "6 S (3 at 3.11 and 3 at 3.30 Å) [InS₆ trigonal prism]", "S1": "3 Y at 2.72 Å and 3 In at 3.30 Å", "S2": "3 Y at 2.76 Å and 3 In at 3.11 Å"}, "shortest_distances_of_other_pairs_Å": {"Y–In": 3.87, "Y–Y": 3.95, "In–In": 3.95}, "lowest_mixture_of_other_formulas": [{"formula": "Y2S3", "space_group": "Pnma", "share_of_atoms": 0.625, "formation_energy_eV_per_atom": -2.427, "structure_is_from": "the Materials Project"}, {"formula": "InS", "space_group": "Pnnm", "share_of_atoms": 0.25, "formation_energy_eV_per_atom": -0.706, "structure_is_from": "the Materials Project"}, {"formula": "In", "share_of_atoms": 0.125}], "energy_above_that_mixture_meV_per_atom": 84}, "structure": {"cell": {"a": 3.946, "c": 22.658}, "sites": [["Y", "3a", 0, 0, 0], ["In", "3a", 0, 0, 0.1708], ["S", "3a", 0, 0, 0.3986], ["S", "3a", 0, 0, 0.5976]], "relaxed_in": "r²SCAN+rVV10", "before_relaxation": {"source": "a calculated one from the Alexandria database", "space_group": "R3m", "cell": {"a": 3.986, "c": 22.835}, "sites": [["Y", "3a", 0, 0, 0], ["In", "3a", 0, 0, 0.1706], ["S", "3a", 0, 0, 0.3984], ["S", "3a", 0, 0, 0.5984]]}}, "notes_on_the_results": {"notes": ["Through its 6 S, Y shares a face with 1 In, edges with 6 Y and 3 In, and corners with 9 In. Through its 6 S, In shares a face with 1 Y, edges with 3 Y and 6 In, and corners with 9 Y.", "Another structure of this formula, one built by analogy with a form of TlYS₂, in space group R-3m, lies 19 meV per atom below the crystal. That structure has a formation energy of −1.628 eV per atom and 25.3 Å³ per atom, and is listed with 4 atoms in its primitive cell. On its own mesh of k-points, that structure's gap is 1.2 eV in r²SCAN+rVV10.", "The Y₂S₃ in the mixture lies 10 meV per atom below a measured form, which is in space group P2_1/m (COD 4030479).", "No moments survive from a start with parallel spins.", "The band gap is indirect, from the zone-boundary point k = (0, 0, 1.5) to the zone-boundary point k = (0, 0.5, 1). The least direct gap lies at the zone-boundary point k = (0, 0.5, 1). Here k is in the reciprocal axes of the conventional cell.", "At its size, the gap in r²SCAN+rVV10 is typically 20 to 40% too narrow, by our tests, and can be under half the real one."]}, "run_times": {"relaxation_and_ground_state": ["The learned potential PET-MAD, first guess at the structure, which DFT may not use (4 atoms): 14 s on 4 vCPUs (Intel Xeon).", "r²SCAN+rVV10 single point (4 atoms, 100 k-points, spin-polarised): 6 s on 4 vCPUs (AMD EPYC).", "r²SCAN+rVV10 relaxation, 2 runs (4 atoms): 11 s (400 k-points, 3 steps) and 12 s (100 k-points, 7 steps) on 4 vCPUs (AMD EPYC).", "r²SCAN+rVV10 single point with band energies, 2 runs (4 atoms, 100 k-points): 6 s (bands at 21 k-points) and 11 s (bands at 80 k-points) on 4 vCPUs (AMD EPYC).", "Together these used 4.0 vCPU-minutes."]}}